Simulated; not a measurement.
{"formula": "Rb2TeF8", "space_group": "Imm2", "property": "relaxed structure and formation energy", "method": {"name": "r²SCAN", "program": "dft", "known_error": "On oxides and halides in our tests, it missed measured formation enthalpies by 0.07 eV per atom and volumes by 1% on average. Its competing phases and elements may have used any of our builds. Put on one zero, their energies agreed within 0.13 meV per atom in nine of ten, but about one magnetic run in fifty ended in another state."}, "notes": ["The values with spin–orbit coupling rest on a further run, with no atom moved. All the others leave it out.", "The hull is built from a list of measured and predicted phases of these elements, in the same method. Most of those were relaxed by a learned potential and then loosely by DFT, which in a few left the potential's cell as it was.", "A label such as F1 counts that element's sites, in the structure's order.", "The formation energy is relative to bcc Rb, trigonal Te and F₂ molecules.", "Our list of phases has no other structure of this formula, so none was compared.", "The gap of a halide in r²SCAN is typically 25 to 35% too narrow, by our tests."], "structure": {"cell": {"a": 5.929, "b": 12.147, "c": 5.164}, "sites": [["Rb", "4d", 0, 0.3221, 0], ["Te", "2a", 0, 0, 0.1141], ["F", "4c", 0.2661, 0, 0.3292], ["F", "4d", 0, 0.1401, 0.3175], ["F", "8e", 0.1983, 0.0967, 0.9147]], "relaxed_in": "r²SCAN", "before_relaxation": {"source": "a guess, made by putting other elements into another crystal's structure, and relaxing or resizing it with learned potentials", "space_group": "Imm2", "cell": {"a": 6.005, "b": 12.023, "c": 5.3}, "sites": [["Rb", "4d", 0, 0.3261, 0], ["Te", "2a", 0, 0, 0.0869], ["F", "4c", 0.2708, 0, 0.2889], ["F", "4d", 0, 0.1388, 0.2929], ["F", "8e", 0.195, 0.0987, 0.8899]]}}, "values": {"formation_energy_eV_per_atom": -2.472, "energy_above_hull_meV_per_atom": 0, "cohesive_energy_eV_per_atom": 3.45, "band_gap_eV": 3.73, "gap_is_direct": true, "least_direct_gap_eV": 3.73, "density_g_per_cm3": 4.02, "volume_Å3_per_atom": 16.9, "magnetic_order": "none", "formation_energy_with_spin_orbit_eV_per_atom": -2.464, "band_gap_with_spin_orbit_eV": 3.74, "least_direct_gap_with_spin_orbit_eV": 3.74, "dimensions_of_bonding": 3, "is_polar": true, "nearest_neighbours_Å": {"Te–F": 1.93, "Rb–F": 2.72}, "neighbours": {"Rb": "9 F at 2.72 to 3.14 Å [2 more F at 3.65 Å]", "Te": "8 F (2 at 1.93, 4 at 1.96 and 2 at 2.00 Å) [TeF₈ square antiprism]", "F1": "1 Te at 1.93 Å and 2 Rb at 2.72 Å", "F2": "1 Te at 2.00 Å and 3 Rb (1 at 2.75 and 2 at 3.14 Å)", "F3": "1 Te at 1.96 Å and 2 Rb at 2.96 and 3.01 Å"}, "lowest_mixture_of_other_formulas": [{"formula": "TeF6", "space_group": "Pnma", "share_of_atoms": 0.636, "formation_energy_eV_per_atom": -2.186, "structure_is_from": "the Materials Project"}, {"formula": "RbF", "space_group": "Fm-3m", "share_of_atoms": 0.364, "formation_energy_eV_per_atom": -2.87, "structure_is_from": "the Materials Project"}], "energy_above_that_mixture_meV_per_atom": -37}, "notes_on_the_results": {"notes": ["DFT reaches this structure both by itself and after a learned potential has taken the relaxation's first steps. No distortion of lower symmetry was looked for, except any that an order of spins or orbitals brings, so the crystal may be unstable against one.", "No moments survive from a start with parallel spins.", "The band gap is direct, at Γ."]}, "run_times": {"relaxation_and_ground_state": ["The learned potential PET-MAD, first guess at the structure, which DFT may not use (11 atoms): 17 s on 4 vCPUs (AMD EPYC).", "r²SCAN single point, 4 runs (11 atoms): from 9 s (32 k-points) to 28 s (240 k-points) on 4 vCPUs (Intel Xeon), summing to 82 s.", "r²SCAN relaxation, 2 runs (11 atoms, 6 steps): 18 s (32 k-points) and 26 s (48 k-points) on 4 vCPUs (Intel Xeon).", "r²SCAN single point with band energies, 2 runs (11 atoms, 48 k-points): 10 s (bands at 4 k-points) and 34 s (bands at 80 k-points) on 4 vCPUs (Intel Xeon).", "r²SCAN+SOC single point with band energies (11 atoms, 32 k-points, bands at 8 k-points): 28 s on 4 vCPUs (Intel Xeon).", "Together these used 14 vCPU-minutes."]}}